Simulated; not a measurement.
{"formula": "Ba2Ir2Sn2N", "space_group": "C2/m", "property": "plasma frequency and Fermi velocity", "method": {"name": "r²SCAN", "program": "The DFT code and BoltzTraP2 26.3.1", "known_error": "In our tests on 28 metals, its plasma frequencies missed the measured ones by 13% in the median and were mostly too high, most of all in the magnets Fe and FeSn, at 1.7 and 2.6 times the measured."}, "notes": ["BoltzTraP2 interpolated the bands from 850 irreducible k-points. The sums over the Fermi surface are at 300 K, without spin–orbit coupling. The plasma frequency is Drude's, unscreened. All electrons are taken to have one mean free path λ, which isn't calculated. Correlations that make electrons heavier are left out."], "values": {"plasma_frequency_eV": 3.72, "rms_fermi_velocity_1e5_m_per_s": 4.95, "resistivity_times_mean_free_path_1e-16_ohm_m2": 19.3, "lowest_plasma_frequency_eV": 2.18, "highest_plasma_frequency_eV": 4.49, "resistivity_times_mean_free_path_along_best_axis_1e-16_ohm_m2": 14.8, "resistivity_times_mean_free_path_along_worst_axis_1e-16_ohm_m2": 42.9}, "structure": {"cell": {"a": 12.352, "b": 4.442, "c": 8.014, "beta": 124.89}, "sites": [["Ba", "4i", 0.4389, 0, 0.186], ["Ir", "4i", 0.1707, 0, 0.2296], ["Sn", "4i", 0.1936, 0, 0.5917], ["N", "2a", 0, 0, 0]], "relaxed_in": "r²SCAN", "starting_structure": "a calculated one from the Alexandria database"}, "ground_state": {"method": "r²SCAN", "program": "dft", "energy_above_hull_meV_per_atom": 37, "magnetic_order": "none"}, "notes_on_the_results": {"notes": ["The plasma frequency is 4.49 eV along b, 4.07 at 16° from [101] and 2.18 at 13° from [10−1], with a root mean square of 3.72. On their own k-mesh, these sums have 0.56 states per eV and atom at the Fermi level.", "The resistivity times λ is 14.8 × 10⁻¹⁶ Ω m² along b, 15.6 at 19° from [101] and 42.9 at 9° from [10−1], with a harmonic mean of 19.3."]}, "run_times": {"this_property": ["r²SCAN single point with band energies, 5 runs (7 atoms, 288 k-points): from 11 s (bands at 119 k-points) to 20 s (bands at 850 k-points) on 16 vCPUs (AMD EPYC), summing to 76 s.", "BoltzTraP2, band interpolation and Boltzmann transport, 3 runs (7 atoms): from 3 s (3 bands, 119 irreducible k-points) to 5 s (4 bands, 850 irreducible k-points) on 4 vCPUs (Intel Xeon), summing to 12 s.", "Together these used 21 vCPU-minutes."]}}